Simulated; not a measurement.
{"formula": "FeIr4Zn2Ge", "space_group": "P4/mmm", "property": "Bader charges", "method": {"name": "r²SCAN, with Bader's analysis of the density", "program": "our DFT code", "known_error": "In our tests on over 100 crystals, our DFT code's and VASP's mean charges of an element differed by 0.01 e in the median, and by about 0.3 e at most, in perchlorates, where our DFT code's match a calculation with all the electrons."}, "notes": ["A Bader charge is not an oxidation state: in a salt it's usually smaller, and in an alloy it also counts how the atoms share the space.", "Our own script averages the atoms' charges, and gives any maximum of the density on a bond between two like atoms of a non-metal or metalloid to those atoms.", "Electrons between the atoms, as in an electride, count as an atom's unless the density has a maximum there.", "The values leave out spin–orbit coupling.", "The remaining notes are on the crystal's structure and ground state.", "r²SCAN puts the magnetic metals Cr, Fe and Co too low in energy beside many of their compounds, so one that has been made can seem unstable, most of all where that element is among its competing phases.", "r²SCAN can give a metal moments that are too large, or that the real one lacks, and can choose the wrong order."], "values": {"mean_charges_e": {"Fe": 0.91, "Ir": -0.73, "Zn": 0.63, "Ge": 0.75}, "mean_basin_volumes_Å3": {"Fe": 9.3, "Ir": 17.4, "Zn": 9.4, "Ge": 10.8}}, "structure": {"cell": {"a": 4.252, "c": 6.007}, "sites": [["Fe", "1a", 0, 0, 0], ["Ir", "4i", 0, 0.5, 0.2536], ["Zn", "1b", 0, 0, 0.5], ["Zn", "1c", 0.5, 0.5, 0], ["Ge", "1d", 0.5, 0.5, 0.5]], "relaxed_in": "r²SCAN", "starting_structure": "a calculated one from the Open Quantum Materials Database"}, "ground_state": {"method": "r²SCAN", "program": "our DFT code", "energy_above_hull_meV_per_atom": 7, "magnetic_order": "ferromagnetic"}, "run_times": {"this_property": ["Our DFT code, r²SCAN single point with Bader charges (8 atoms, 1,024 k-points, spin-polarised): 94 s on 4 vCPUs (AMD EPYC)."]}}